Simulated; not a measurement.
{"step": "MoH2Cp2* + H* → MoH2(Cp)* + CpH*", "covered_by": "H*, 12 in the cell, or 7.3 a nm²", "abbreviations": {"CpH": "cyclopentadiene, C5H6", "Cp": "cyclopentadienyl, C5H5"}, "face": "tetragonal MoSi₂(112)", "about": "Part of a network of reactions for the thermal atomic layer deposition of MoSi2 on itself. The slab was cut from the crystal at rev-vdW-DF2's lattice (a = 3.215, c = 7.867 Å), and is 8.3 Å thick, with its lowest 57% of atoms held and Si outermost. In rev-vdW-DF2 it had the lowest surface energy of 19 endings of 9 low-index faces that aren't polar, each in its smallest cell, at chemical potentials midway between those of the film's equilibria with its two neighbouring solids. In rev-vdW-DF2's tests of this slab with Cl, CO and an adatom, a finer k-mesh than the energies' moved an energy of adsorption by up to 0.02 eV (1.8%), a wider cell (where the site was the same) by 0.03 eV (2.3%), and more held layers by 0.09 eV (7.4%), where the percentages are of those energies' mean size. Its outer atoms shift off their symmetric places, in patterns that lie within 0.02 eV a cell of one another. The film is taken to be this form of the crystal, though it may grow in another, or be amorphous.", "method": "Plane-wave PAW DFT in our DFT code. rev-vdW-DF2 made the structures and vibrations, from starts that learned potentials proposed, and r²SCAN+rVV10, optB88-vdW and RPBE are single points on those structures. optB88-vdW is close kin to rev-vdW-DF2, so their agreement shows little. RPBE has no dispersion, so it binds large fragments too weakly, to the slab and to each other. A star marks what is adsorbed. Energies are electronic, with no zero-point energy unless they say so. PET-MAD ran with D3 dispersion. The slab is Mo32Si80, with its lowest 64 atoms held, in a cell of 1.65 nm² by 27.5 Å, with a dipole correction. Its k-mesh is 2×2 shifted for structures and 2×2 shifted for energies, which are extrapolated from a Gaussian smearing of 0.2 eV. Each energy had a search for lower electronic states. rev-vdW-DF2's also tested for a magnet, and the other methods have spin only where it found one. In a bond or a structure the slab's atoms are marked (s) and the layer's (l), and z is from the slab's highest atom under the layer alone. Atoms count as bonded within 1.22 times the sum of their covalent radii plus 0.1 Å, and hollows of different stacking aren't told apart. Wavenumbers are with the slab held still, so by the reduced mass the stretch of a bond to one of its atoms is too low, by up to about half where that atom is much the lighter. The layer is held still too, so the stretch of a heavy atom's bond to one of its light atoms can be several times too low. The layer's copies are spectators, and whatever the equation names is added to them. Every structure has that same count, which stay whole on the slab but are arranged anew, and its energy is taken against the layer alone, as its own search arranged it, which needn't be the lowest way. What is added can squeeze the spectators into the rest of a small cell, which can cost more than on a wide face at this coverage. Only a metal atom that is added, bare or in a complex, may bond to spectators, and not if one of its ligands is their like. Any other bond to one counts as another species, and so as another step. Whether such a layer would form, or last at a process's temperature, isn't tested here. Each reactant and product is at its lowest found, in a cell of its own with the whole layer. But MoH2Cp2* was sought by landing the free molecule, so a lower form may lie behind a barrier. A path may pass through such a form, and the values still count from the given one.", "the_layer_alone_in_rev-vdW-DF2": {"copies_by_their_bonds": {"H to 1 Si": 8, "H to 1 Mo and 1 Si": 4}}, "search": "The learned potential PET-MAD began 64 scans, and refined the lowest. DFT tried 3 of its lowest paths, and a lower one may exist. Moves between sites, of the spectators too, are taken to be faster than the step.", "known_errors": ["Against 15 barriers of small molecules on Ru, Rh, Ir and NiAl, derived from measurements (three are those of functionals that match molecular beams, one of them RPBE), the mean absolute error was 0.41 eV (46% of the mean size) in rev-vdW-DF2, 0.50 (55%) in r²SCAN+rVV10, 0.35 (39%) in optB88-vdW and 0.16 (18%) in RPBE. On average rev-vdW-DF2 put the 7 from the gas 0.56 eV (77%) too low, the 5 splittings on the surface 0.29 eV (31%) too low and the 3 recombinations 0.28 eV (22%) too high. In rev-vdW-DF2, 29 differences between them of over 0.2 eV (0.87 on average) were 58% off, and 86% had the right sign. So rev-vdW-DF2 missed our pass mark (0.2 eV and 25%, with differences under 50% off and 85% right in sign). RPBE met it. Trends between faces are barely tested. No measured case had a halogen, a precursor or a large ligand, or was on Mo or a silicide.", "In all 26 whole reactions that were checked against tabulated enthalpies (of metal halides, carbonyls and RuO₄), all four methods put the way from the gaseous precursor to the film too far uphill, by a mean 1.6 to 1.9 eV a molecule (47% to 57% of the mean size). Their spread doesn't show this error, and how it's shared among the steps is unknown.", "That check is of clean faces. Among spectators only two values were checked, water's binding among O on Ru and CO's barrier to burning among O on Rh (with 0.44 of a layer, against the measured 0.5), and the mean absolute error was 0.18 eV (20% of the mean size) in rev-vdW-DF2, 0.33 (37%) in r²SCAN+rVV10, 0.18 (21%) in optB88-vdW and 0.27 (30%) in RPBE. These are too few for a pass.", "A lower arrangement may exist. A fragment that is no step's reactant has seldom had such a start.", "Of 161 random states and tops on covered faces, a search twice as long from another seed found one lower by over 0.1 eV for 29 (18%), by 1.12 eV at most, and only a higher one for 25. It found one for 1 of the 2 that had none.", "In 14 random cases with no spin in the narrower cells, VASP's r²SCAN+rVV10 gave the saddles' heights over their two ends within 0.008 eV of this program's on average (1.0% of their mean size), and 0.04 eV at worst."], "outcome": "On the lowest proposed path DFT couldn't converge this step's saddle, so the barrier is only an estimate, which may be too high or too low. The top is no stationary point: DFT relaxed it with its reacting coordinates held where PET-MAD's path was highest, and with springs on any other bond within the adsorbate that was about to part. Its distances from the slab were held too, as a first relaxation slid away from that point or was otherwise unsound. ", "in_rev-vdW-DF2": {"apart": {"MoH2Cp2*": "Mo to 1 Si; H to 1 Si", "H*": "H to 1 Mo"}, "at_the_top": {"bonds_to_the_slab_Å": {"Mo1–Si(s)": [2.5], "H24–Mo(s)": [1.74]}, "own_bonds_Å": {"Mo1–C2": 2.65, "Mo1–C4": 2.23, "C2–C4": 1.44, "Mo1–C6": 2.21, "C4–C6": 1.43, "Mo1–C8": 2.54, "C6–C8": 1.42, "C2–C10": 1.41, "C8–C10": 1.44, "Mo1–C12": 2.4, "Mo1–C14": 2.33, "C12–C14": 1.42, "Mo1–C16": 2.3, "C14–C16": 1.43, "Mo1–C18": 2.33, "C16–C18": 1.42, "Mo1–C20": 2.41, "C12–C20": 1.42, "C18–C20": 1.43, "Mo1–H22": 1.72, "Mo1–H23": 1.67}, "bader_charge_e": -0.05, "bader_charges_e": {"Mo1": 1.17, "C2": -0.07, "C4": -0.17, "C6": -0.19, "C8": -0.12, "C10": -0.06, "C12": -0.08, "C14": -0.12, "C16": -0.13, "C18": -0.12, "C20": -0.11}, "work_function_eV": {"the_layer_alone": 4.85, "with_it": 3.45}, "wavenumbers_cm-1": "105i 31 60 69 90 100 122 127 134 169 246 280 325 353 404 420 456 521 564 580 583 638 725 748 766 778 801 808 816 818 821 826 828 833 841 873 892 894 918 991 996 1013 1016 1046 1053 1056 1059 1108 1118 1240 1246 1322 1353 1354 1361 1394 1411 1423 1424 1800 1834 1870 3102 3116 3117 3135 3138 3148 3152 3154 3157 3161", "to_the_nearest_spectators_Å": ["H9–H(l) 1.88", "H5–H(l) 2.01", "H7–H(l) 2.15"]}}, "notes": ["Some of the clean face's values are from a cell of another width.", "The clean face's top is no saddle.", "The two faces' tops are bound in unlike ways, so their difference includes a change of path."], "doubts": ["Some of these results are doubtful; see the notes after them."], "notes_on_the_results": {"doubts": ["MoH2Cp2*, with the layer, moves an atom of the slab by about 0.76 Å, so it doesn't simply lie on the face as that was cut.", "The top, with the layer, moves an atom of the slab by about 0.76 Å, so it doesn't simply lie on the face as that was cut."]}, "run_times": ["a search for a fragment's layers with the learned potential PET-MAD (151 atoms): 2,622 s on 16 vCPUs (AMD EPYC).", "anneals by molecular dynamics, and relaxations with a learned potential, and not DFT (124 atoms): 107 s on one shared H100.", "relaxations with a learned potential, and not DFT (124 atoms): 2 s on one shared H100.", "rev-vdW-DF2 relaxation of a slab in our DFT code, 5 runs (124 atoms): 69 to 151 s each on 16 vCPUs (AMD EPYC, Intel Xeon).", "rev-vdW-DF2 single point on a slab in our DFT code, with a search for lower electronic states, 4 runs (124 to 148 atoms): 38 to 501 s each on 16 vCPUs (AMD EPYC, Intel Xeon).", "a search for a fragment's poses with the learned potential PET-MAD (135 atoms): 1,533 s on 16 vCPUs (AMD EPYC).", "a search for a step's saddles with the learned potential PET-MAD, 2 runs (136 to 148 atoms): 5,711 to 6,465 s each on 16 vCPUs (AMD EPYC, Intel Xeon).", "a search for a fragment's poses among spectators with the learned potential PET-MAD (147 atoms): 1,384 s on 16 vCPUs (AMD EPYC).", "rev-vdW-DF2 search for a saddle and its ends in our DFT code, with the learned potential PET-MAD choosing the steps (148 atoms): 33,565 s on 16 vCPUs (Intel Xeon).", "r²SCAN+rVV10 single point on a slab in our DFT code, with a search for lower electronic states, 2 runs (124 to 148 atoms): 98 to 171 s each on 16 vCPUs (AMD EPYC, Intel Xeon).", "optB88-vdW single point on a slab in our DFT code, with a search for lower electronic states, 2 runs (124 to 148 atoms): 36 to 82 s each on 16 vCPUs (AMD EPYC, Intel Xeon).", "RPBE single point on a slab in our DFT code, with a search for lower electronic states, 2 runs (124 to 148 atoms): 22 to 123 s each on 16 vCPUs (AMD EPYC, Intel Xeon).", "rev-vdW-DF2 relaxation of a held top in our DFT code, with the learned potential PET-MAD choosing the steps (148 atoms): 949 s on 16 vCPUs (Intel Xeon).", "rev-vdW-DF2 force constants of an adsorbate by finite differences in our DFT code, 4 runs (148 atoms): 1,771 to 2,202 s each on 16 vCPUs (Intel Xeon)."]}